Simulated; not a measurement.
{"what": "the F 1s, Ga 2p, Al 2p and O 1s XPS lines at a defect", "defect": "a vacancy of O", "passivant": "F", "place": "0.8 Å into the amorphous Al₂O₃ from interface 1, the Ga face, (0001), of Al₀.₂₅Ga₀.₇₅N under Al₂O₃", "stack": "Al₂O₃ on Al₀.₂₅Ga₀.₇₅N(0001)", "model": "The clean cell has 285 atoms and is 11.5 × 11.5 Å in the plane. It repeats 13 Å of Al₀.₂₅Ga₀.₇₅N and 11 Å of amorphous Al₂O₃, with no vacuum. The cell is a periodic stack of 13 Å of Al₀.₂₅Ga₀.₇₅N(0001), at GaN's r²SCAN lattice in the plane, and 11 Å of amorphous Al₂O₃, of about 3.2 g/cm³. The alloy's Al atoms lie at random, while its band edges are those of an ordered crystal. The channel's two faces have 12 N–Al, 10 Ga–O, 4 Al–O, 3 N–H and 1 Ga–H bonds. The film has just enough oxygen to close every shell. The learned potentials NEP89 and PET-MAD melted the film and cooled it over about 110 ps, with restraints that kept the faces' chosen bonds, the layers and a small dipole, and hindered its crystallising. It was chosen from several such quenches for a clean gap and a weak field in the channel, in r²SCAN, as Al₂O₃ on GaN(0001), whose elements were then changed. r²SCAN made and undid 24 defects in it, to let it settle, and relaxed its atoms and its period. A real interface has many local structures, and this is only one model. The disorder of so small a cell leaves a built-in field of about 0.6 V/nm in the film, in HSE06, which shifts its levels with depth. The Al₂O₃ has partly ordered, following the crystal, with its O in five planes, so it is no true glass, though its band edges are taken as the glass's.", "method": "XPS binding energies by ΔSCF in VASP 6.6.1, with plane waves to 420 eV and PAW potentials, in the screened hybrid HSE06, the meta-GGA r²SCAN and the GGA PBEsol, each self-consistent. A binding energy is the total energy with one core electron taken from one atom, less the ground state's, with the atoms held. The valence electrons relax about the hole. The hole is spherical and has no spin, and the other core electrons are frozen, so there are no multiplets, spin–orbit splittings, satellites or widths. The structures were relaxed beforehand in our DFT code's HSE06. The runs have the one k-point (¼, ¼, ¼). The electron leaves the cell, and the hole's periodic images are removed by this study's own solution of Komsa and Pasquarello's model, with the layers' calculated optical permittivities. That leaves a lone hole at its nearest interface, with the thick layer on each side going on for ever, and with any layer of under 8.5 Å between them as it is. No layer has free carriers. The defect has the lowest form that a search found near its site, from starts that were built by rule or proposed by learned potentials. It's named as it was built, and its bonds show what it became. Only a few of the added and near atoms have a hole. Most near ones were picked for a bond to an added atom or for the largest change of their potential in our DFT code, so they aren't typical. Each charge has the spin that a search for lower electronic states found in our DFT code, and keeps it with the hole. Of the charges that stayed at the defect, those given are up to three that HSE06 has lowest as the Fermi level crosses the gap of Al₀.₂₅Ga₀.₇₅N, with the one at its top, and the neutral one of a bare O vacancy. None under −4 was tried, and those over +4 only for some impurities and added protons. The defect's own images are removed by that model too, with static permittivities, and its cell is lined up with the clean stack at the far atoms. The PAW files are Al_GW, F, Ga_d, H, N and O. VASP's warning from BRMIX comes once, as a charged cell's run starts from neutral atoms' densities, and is harmless there. Where mixing didn't settle, a run went on by direct minimisation, and any error from FEXCP is that first try's.", "known_errors": "Against measurements, this study's HSE06 values (r²SCAN's at metals) were off on average by 0.32 eV (28.4%) in 55 shifts of atoms at interfaces or defects (with the right sign in 50 of the 51 of 0.3 eV or more), 0.33 eV (12.1%) in 16 shifts between layers (with the right sign in 16 of the 16 of 0.3 eV or more) and 0.42 eV (42% of a typical shift of 1 eV) in 38 lines counted from another element's or from a metal's Fermi level. Our marks are 25% with nine right signs in ten for each of the first two groups, and 0.5 eV for the third. By those, the first misses. Without GeO₂'s values, whose miss led us to change Ge's PAW file, the first group was 0.29 eV (26.6%) off, and the first misses. 49 more measured values have no calculated one. A measured peak's assignment to a bonding is itself often inferred, and some were measured on another shell, as Ga's and Ge's 3d. Of the shifts in the first two groups, Ga's 6 were 0.39 eV (55%) off, too small; O's 12 were 0.50 eV (32.1%) off. As a test of the frozen core, HSE06's shifts between gas molecules were set against all-electron ΔSCF in PySCF: F 1s was, on average over 9 shifts, 0.05 eV (3%) off, mostly too large; Ga 2p was, on average over 2 shifts, 0.08 eV (5%) too large; Al 2p was, on average over 2 shifts, 0.15 eV (12%) off; O 1s was, on average over 15 shifts, 0.02 eV (1%) off. In r²SCAN, a cell of twice the area moved six shifts in three clean stacks by up to 0.04 eV (4% of a shift of 1 eV), and a 4 × 4 mesh of k-points by up to 0.01. A shift between two layers includes this model's interface dipole. Its error can only be judged from the band offsets, which have the functional's own error too. In our DFT code's HSE06 its barrier for holes from Al₀.₂₅Ga₀.₇₅N into amorphous Al₂O₃, at its (0001) face, is 0.77 eV (77%) under the median of 2 laboratories' measurements. Over this study's defects the size checks average 0.02, 0.03 and 0.07 eV at charges 0, ±1 and ±2 (about 9, 3 and 6% of the initial-state changes), though far-reaching forms have none. At ±3 and ±4, where few have one, the correction for the defect's images averages 0.4 eV (25%). No higher charge has one, so those are the least sure. ", "conventions": "A shift is positive where the binding energy is higher, and counts from a layer's mean line in the clean stack: Ga 2p and Al 2p from that of the Al₀.₂₅Ga₀.₇₅N and O 1s from that of the amorphous Al₂O₃. A mean line is that of the layer's regular inner atoms, with their mean initial state and the mean screening of up to three of them. A shift's initial-state part is that of the core's Kohn–Sham level in the ground state, and its final-state part is the rest, which comes from how the hole is screened. Each binding energy is calculated as a difference from the same line in a gas, and put on an absolute scale by the measured F 1s at 694.23 eV in HF (as given in Huang, J. Chem. Theory Comput., 20, 7990, 2024), Al 2p at 79.33 eV in Al(C₅H₇O₂)₃ (as given in Schaaf, Lawrence Berkeley Laboratory preprint LBL-4176, 1975, on an old scale that is probably about 0.2 eV low) and O 1s at 539.9 eV in H₂O (as given in Huang, J. Chem. Theory Comput., 20, 7990, 2024). A shift uses no measured value. The valence edge of Al₀.₂₅Ga₀.₇₅N is its bulk's, at the layer's middle in the clean stack, in each functional's own bands, and a crystal's includes spin–orbit coupling. Its distance from this cell's last filled level is our DFT code's, with r²SCAN's for PBEsol. A measurement from the Fermi level is higher by that level's height over the edge. An IAO charge is an atom's charge in our DFT code's intrinsic atomic orbitals, in HSE06, without the hole. Atoms keep their numbers in the clean stack. A depth counts from the plane that divides two layers, which an interface's own atoms can lie on either side of. Interface 1 is the Ga face, (0001), of Al₀.₂₅Ga₀.₇₅N under Al₂O₃. Interface 2 is the N face, (000-1), of Al₀.₂₅Ga₀.₇₅N under Al₂O₃. Added atoms follow the last. A change is an atom's binding energy with the defect, less its own in the clean stack. Places in Å count from the defect's centre, with z across the layers.", "mean_lines_of_the_clean_stack": [{"line": "Al 2p", "layer": "Al₀.₂₅Ga₀.₇₅N", "inner_atoms": 11, "of_which_a_hole_counts_in_the_mean": 1, "shift_eV": "the zero", "Al 2p binding energy from the valence edge of Al₀.₂₅Ga₀.₇₅N, eV": {"HSE06": 71.44, "r²SCAN": 71.99, "PBEsol": 72.3}, "standard_deviation_of_their_initial_state_shifts_in_PBEsol_eV": 0.08, "slope_of_the_layer's_initial_state_shifts_along_z_in_PBEsol_eV_per_nm": -0.04, "part of the line that is screening by the other layers, in the continuum model, eV": 0.04}, {"line": "Ga 2p", "layer": "Al₀.₂₅Ga₀.₇₅N", "inner_atoms": 34, "of_which_a_hole_counts_in_the_mean": 1, "shift_eV": "the zero", "Ga 2p binding energy from the valence edge of Al₀.₂₅Ga₀.₇₅N, less that of gaseous GaCl₃ from the vacuum, eV": {"HSE06": -11.24, "r²SCAN": -10.66, "PBEsol": -10.32}, "standard_deviation_of_their_initial_state_shifts_in_PBEsol_eV": 0.05, "slope_of_the_layer's_initial_state_shifts_along_z_in_PBEsol_eV_per_nm": -0.04, "part of the line that is screening by the other layers, in the continuum model, eV": 0.03}, {"line": "Al 2p", "layer": "amorphous Al₂O₃", "inner_atoms": 27, "of_which_a_hole_counts_in_the_mean": 3, "shift_eV": {"HSE06": 1.28, "r²SCAN": 1.3, "PBEsol": 1.19}, "Al 2p binding energy from the valence edge of Al₀.₂₅Ga₀.₇₅N, eV": {"HSE06": 72.72, "r²SCAN": 73.29, "PBEsol": 73.49}, "standard_deviation_of_their_initial_state_shifts_in_PBEsol_eV": 0.39, "slope_of_the_layer's_initial_state_shifts_along_z_in_PBEsol_eV_per_nm": 0.51, "part of the line that is screening by the other layers, in the continuum model, eV": -0.08}, {"line": "O 1s", "layer": "amorphous Al₂O₃", "inner_atoms": 40, "of_which_a_hole_counts_in_the_mean": 3, "shift_eV": "the zero", "O 1s binding energy from the valence edge of Al₀.₂₅Ga₀.₇₅N, eV": {"HSE06": 528.96, "r²SCAN": 529.58, "PBEsol": 529.88}, "standard_deviation_of_their_initial_state_shifts_in_PBEsol_eV": 0.44, "slope_of_the_layer's_initial_state_shifts_along_z_in_PBEsol_eV_per_nm": 0.51, "part of the line that is screening by the other layers, in the continuum model, eV": -0.09}], "the_same_atoms_in_the_clean_stack": [{"atom": "Ga146", "place": "1.0 Å into the Al₀.₂₅Ga₀.₇₅N from interface 1", "bonds_angstrom": {"O161": 1.832, "N128": 1.935, "N131": 1.942, "N132": 1.972}, "iao_charge": 0.94, "Ga 2p shift, eV": {"HSE06": -0.01, "r²SCAN": -0.01, "PBEsol": -0.02}, "parts_of_PBEsol's_shift_eV": {"initial_state": -0.25, "final_state": 0.23}}, {"atom": "Al200", "place": "1.7 Å into the amorphous Al₂O₃ from interface 1", "bonds_angstrom": {"O161": 1.861, "O162": 1.88, "O278": 1.888, "O157": 1.897, "O177": 1.956, "O232": 1.975}, "iao_charge": 1.29, "Al 2p shift, eV": {"HSE06": 0.78, "r²SCAN": 0.82, "PBEsol": 0.68}, "parts_of_PBEsol's_shift_eV": {"initial_state": 0.14, "final_state": 0.54}}, {"atom": "O232", "place": "2.8 Å into the amorphous Al₂O₃ from interface 1", "bonds_angstrom": {"Al204": 1.795, "Al255": 1.879, "Al211": 1.919, "Al200": 1.975}, "iao_charge": -0.87, "O 1s shift, eV": {"HSE06": 0.64, "r²SCAN": 0.64, "PBEsol": 0.61}, "parts_of_PBEsol's_shift_eV": {"initial_state": 0.51, "final_state": 0.1}}], "with_the_defect": [{"charge": "+1", "net_spin_moment_mu_B": 0, "Fermi levels at which our DFT code's HSE06 has it lowest of the charges that stayed at the defect, in eV over the valence edge of Al₀.₂₅Ga₀.₇₅N where that layer comes nearest, in a gap of 3.71 eV": [0.0, 3.71], "place": "0.8 Å into the amorphous Al₂O₃ from interface 1", "new_bonds_angstrom": {"Ga146–F286": 1.98, "Al200–F286": 2.1, "Al211–F286": 1.9}, "atoms_with_a_hole": [{"atom": "F286", "which": "added", "place": "0.8 Å into the amorphous Al₂O₃ from interface 1", "bonds_angstrom": {"Al211": 1.9, "Ga146": 1.984, "Al200": 2.1}, "bond_angles_degrees": [103, 125, 126], "iao_charge": -0.44, "F 1s binding energy from the valence edge of Al₀.₂₅Ga₀.₇₅N, eV": {"HSE06": 684.74, "r²SCAN": 685.42, "PBEsol": 685.49}}, {"atom": "Ga146", "which": "bonded to the added F", "place": "1.2 Å into the Al₀.₂₅Ga₀.₇₅N from interface 1", "bonds_angstrom": {"N128": 1.895, "N131": 1.899, "N132": 1.923, "F286": 1.984}, "iao_charge": 0.97, "Ga 2p shift, eV": {"HSE06": 1.08, "r²SCAN": 1.05, "PBEsol": 0.98}, "parts_of_PBEsol's_shift_eV": {"initial_state": 0.76, "final_state": 0.22}, "change_eV": {"HSE06": 1.09, "r²SCAN": 1.07, "PBEsol": 1.0}, "parts_of_PBEsol's_change_eV": {"initial_state": 1.01, "final_state": -0.01}}, {"atom": "Al200", "which": "bonded to the added F", "place": "1.8 Å into the amorphous Al₂O₃ from interface 1", "bonds_angstrom": {"O278": 1.815, "O162": 1.845, "O157": 1.859, "O177": 1.89, "O232": 1.979, "F286": 2.1}, "iao_charge": 1.32, "Al 2p shift, eV": {"HSE06": 1.7, "r²SCAN": 1.71, "PBEsol": 1.53}, "parts_of_PBEsol's_shift_eV": {"initial_state": 0.93, "final_state": 0.6}, "change_eV": {"HSE06": 0.92, "r²SCAN": 0.89, "PBEsol": 0.85}, "parts_of_PBEsol's_change_eV": {"initial_state": 0.79, "final_state": 0.06}}, {"atom": "O232", "which": "2.4 Å from the defect's centre", "place": "2.7 Å into the amorphous Al₂O₃ from interface 1", "bonds_angstrom": {"Al204": 1.832, "Al211": 1.891, "Al255": 1.917, "Al200": 1.979}, "iao_charge": -0.86, "O 1s shift, eV": {"HSE06": 1.37, "r²SCAN": 1.35, "PBEsol": 1.28}, "parts_of_PBEsol's_shift_eV": {"initial_state": 1.2, "final_state": 0.08}, "change_eV": {"HSE06": 0.73, "r²SCAN": 0.71, "PBEsol": 0.67}, "parts_of_PBEsol's_change_eV": {"initial_state": 0.69, "final_state": -0.02}}], "near_atoms_angstrom": {"F286": [0.0, 0.0, 0.0], "Al211": [1.62, 0.37, 0.93], "Ga146": [-0.16, -0.45, -1.93], "Al200": [-1.44, 1.07, 1.09], "O232": [0.32, 1.25, 1.99], "O164": [2.31, -1.18, 0.31], "N132": [0.27, 1.39, -2.28], "O177": [-1.52, -0.48, 2.16], "O157": [-2.7, 0.19, 0.06], "O162": [-1.35, 2.61, 0.06], "O165": [2.42, 1.67, 0.12], "N131": [1.16, -1.77, -2.29], "Al214": [-2.65, -1.27, 1.09], "O156": [-1.9, -2.53, 0.04], "N128": [-1.91, -1.02, -2.38], "Ga150": [2.1, 1.81, -1.71], "O246": [0.85, -1.45, 2.81]}, "PBEsol's initial-state changes of the near atoms' lines, with no hole, eV": {"Al211 2p": 0.85, "Ga146 2p": 1.01, "Al200 2p": 0.79, "O232 1s": 0.69, "O164 1s": 0.45, "N132 1s": 0.65, "O177 1s": 0.55, "O157 1s": 0.51, "O162 1s": 0.47, "O165 1s": 0.44, "N131 1s": 0.45, "Al214 2p": 0.47, "O156 1s": 0.35, "N128 1s": 0.47, "Ga150 2p": 0.37, "O246 1s": 0.36}}], "agreement_of_the_functionals_on_the_changes": {"margin": 0.1, "all methods": {"on_each_atom's_sign": {"agree": 3, "disagree": 0}, "on_each_pair's_order": {"agree": 3, "disagree": 0}}, "r²SCAN against HSE06": {"on_each_atom's_sign": {"agree": 3, "disagree": 0}, "on_each_pair's_order": {"agree": 3, "disagree": 0}, "mean_difference": -0.0233, "mean_absolute_difference_as_percent_of_the_mean_size": 2.6, "mean_absolute_difference_in_changes_between_atoms_as_percent_of_their_mean_size": 2.8}, "PBEsol against HSE06": {"on_each_atom's_sign": {"agree": 3, "disagree": 0}, "on_each_pair's_order": {"agree": 3, "disagree": 0}, "mean_difference": -0.0733, "mean_absolute_difference_as_percent_of_the_mean_size": 8.0, "mean_absolute_difference_in_changes_between_atoms_as_percent_of_their_mean_size": 8.3}}, "median minutes for one hole on 32 CPUs, with each functional starting from the last one's orbitals": {"PBEsol": 5.4, "r²SCAN": 5.8, "HSE06": 44.6}, "run_times": ["single points of the ground state in VASP, in PBEsol, then r²SCAN, then HSE06, 2 runs (285 atoms): 2,915 to 4,374 s each on 32 vCPUs (AMD EPYC, Intel Xeon).", "single points with a core hole in VASP, in PBEsol, then r²SCAN, then HSE06, 15 runs (285 atoms): 2,008 to 20,908 s each on 32 vCPUs (AMD EPYC, Intel Xeon)."]}